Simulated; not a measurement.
{"formula": "AgAl5S8", "space_group": "F-43m", "property": "refractive index and optical absorption", "method": {"name": "r²SCAN by independent particles, moved to HSE06's gap, without excitons, local fields, phonons or spin–orbit coupling", "program": "dft", "known_error": "In our tests on 54 crystals with direct gaps over 1.2 eV, it missed the refractive index measured below the gap by 3% on average, while Abbe numbers were about a quarter too high, and absorption near the edge was often only half the measured."}, "notes": ["The onsets share the error of HSE06's gap. In our tests on 80 compounds of Cu or Ag, HSE06 missed the measured gap by 0.35 eV on average, and was usually too narrow.", "The remaining notes are on the crystal's structure and ground state.", "r²SCAN puts Cu's and Ag's filled d levels too high, so such a compound's gap is typically 0.6 to 1.1 eV too narrow, and can close."], "caution": "Some of these results are doubtful; see the notes after them.", "structure": {"cell": {"a": 10.12}, "sites": [["Ag", "4a", 0, 0, 0], ["Al", "4c", 0.25, 0.25, 0.25], ["Al", "16e", 0.6318, 0.6318, 0.6318], ["S", "16e", 0.3832, 0.3832, 0.3832], ["S", "16e", 0.8632, 0.8632, 0.8632]], "relaxed_in": "r²SCAN", "starting_structure": "a calculated one from the Materials Project"}, "values": {"refractive_index_at_long_wavelengths": 2.43, "electronic_permittivity": 5.93, "refractive_index_at_589_nm": 2.55, "abbe_number": null, "onset_of_direct_absorption_at_1_per_μm_eV": 2.6, "onset_above_band_gap_eV": 0.21, "onset_of_direct_absorption_at_10_per_μm_eV": 4.72, "direct_absorption_at_589_nm_per_μm": 0, "efficiency_of_an_ideal_solar_cell_0.5_μm_thick_by_direct_absorption_percent": 9.8}, "ground_state": {"method": "r²SCAN", "program": "dft", "energy_above_hull_meV_per_atom": 27, "magnetic_order": "none"}, "notes_on_the_results": {"notes": ["Every transition is moved up by 0.45 eV, which makes the least direct gap 2.41 eV, as in HSE06. That is also its band gap, to within 0.02 eV.", "The transition across r²SCAN's least direct gap, at Γ, is weak: its Kane energy 2|p|²/m is 0.34 eV, as a mean over polarisations. That is summed over the 3 transitions within about 0.03 eV of the lowest. The first transition at that point whose mean Kane energy is 1 eV or more lies 1.66 eV higher.", "Up to 9 eV, the mean ε₂, smoothed, has peaks of 11 at 6.1 eV, 13 at 6.9 eV and 10 at 8.2 eV.", "The index rises by 0.1312 from 656 to 486 nm, for an Abbe number of 11.8, which doesn't count, since the crystal absorbs at or near those wavelengths.", "Sunlight (AM1.5G) offers 7.6 mA/cm² above the band gap of 2.39 eV, of which a film 500 nm thick on a mirror, with no reflection at its front, absorbs 5.1. With only the radiative loss of a perfect absorber with that gap, a film's efficiency would be 9.8%."]}, "run_times": {"this_property": ["HSE06 single point with band energies (14 atoms, 4×4×4 k-mesh, bands at 1 k-point): 27 s on 16 vCPUs (AMD EPYC).", "r²SCAN single point with independent-particle optics, 2 runs (14 atoms, 4×4×4 k-mesh): 9 s (1 k-point for the optics, 23 empty bands) and 54 s (52 empty bands) on 4 vCPUs (AMD EPYC).", "Together these used 11 vCPU-minutes."]}}